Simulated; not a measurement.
{"guest": "S", "face": "TiSi(210)", "about": "S in place of Si, from the face inwards. That bears on whether it gathers at the face of a growing film of TiSi, or is buried in it. The face was cut from the crystal with a = 6.52, b = 3.63, c = 4.99 Å, with Si and Ti outermost.", "method": "Plane-wave PAW DFT in VASP 6.6.1, with its usual datasets at 450 eV. rev-vdW-DF2 made the structures, from the proposals of the learned potential PET-MAD. RPBE, BEEF-vdW and r²SCAN+rVV10 are single points on those, with all lengths scaled to each one's own lattice. The face is an ideal one, in a small cell with no other defect, and energies are electronic unless they say otherwise. The slab is Ti40Si40, 10.6 Å thick with its lowest 24 atoms held, in a cell of 0.97 nm² by 24 Å. Its k-mesh is 2×2 shifted for structures and 3×4 shifted for energies, which are extrapolated from a Gaussian smearing of 0.2 eV, and have a dipole correction. The slab's runs have no spin, and each state was tested for a magnet from one start in rev-vdW-DF2. Against rev-vdW-DF2's, lengths are +1.0% in RPBE, +0.1% in BEEF-vdW, -0.2% in r²SCAN+rVV10. The guest is counted from H2S less H2, in the gas, and the atom that it replaces from solid Si, which needn't be in equilibrium with this compound.", "search": "One Si atom was replaced in each of 4 of its planes. At each site, PET-MAD relaxed 32 starts up to 1.5 Å off the site, and DFT the lowest one or two that stayed within 2.4 Å of it and left the other atoms on theirs. Any structure in which whole planes of the film had slid was set aside, even if lower, since these values are for the unfaulted film. The guest may be lower between the atoms, on top of the face, or where a neighbour has filled the site, none of which is sought here, and nor is any barrier.", "known_errors": ["Our check against measurements, mostly quoted ones, had only lone atoms in pure metals, with no halogen and only two on a lattice site. It added the interstitials' zero-point energies. For the deepest H's energy against the enthalpy of solution in the bulk, in 14 cases (H), rev-vdW-DF2 was off by a mean 0.11 eV (24% of their mean size), and by 21% in the changes between them, which met our mark. The first figure is 42% in RPBE, 52% in BEEF-vdW and 23% in r²SCAN+rVV10. For the face's state against the deepest, beside the enthalpy of segregation, in 15 cases (C, S, Si and H), rev-vdW-DF2 was off by a mean 0.29 eV (23% of their mean size), and by 56% in the changes between them, which missed our mark. The first figure is 25% in RPBE, 25% in BEEF-vdW and 30% in r²SCAN+rVV10. Those on a lattice site were off by 0.70 eV (50%) and 0.75 eV (79%), against measurements that we had marked beforehand as weak.", "In random samples, the differences between a case's states and tops moved by a mean 0.01 eV (1% of their mean size) and at most 0.10 eV, in 174 cases, with two more k-points each way in rev-vdW-DF2. Lone atoms' formation energies then moved by a mean 0.01 eV (1% of their mean size) and at most 0.14 eV, in 171 cases. The Bader charges' grid wasn't tested.", "Our DFT code, a second code with its own datasets, differed on the energies between states and tops by a mean 0.02 eV (1% of their mean size) and at most 0.14 eV, in 122 cases, and in r²SCAN+rVV10 by a mean 0.02 eV (1% of their mean size) and at most 0.15 eV, in 122 cases. It didn't repeat the formation energies.", "On lattice sites, a larger slab moved those differences in rev-vdW-DF2 by a mean 0.11 eV (13% of their mean size) and at most 0.53 eV, in 18 cases, and the formation energies by a mean 0.09 eV (5% of their mean size) and at most 0.59 eV, in 20 cases.", "Between the atoms, a larger slab moved those differences in rev-vdW-DF2 by a mean 0.08 eV (4% of their mean size) and at most 0.37 eV, in 9 cases, and the formation energies by a mean 0.05 eV (4% of their mean size) and at most 0.20 eV, in 9 cases.", "With three times the starts, on the same potential, 1 of 119 states and 1 of 15 tops were new or over 0.05 eV lower."], "sites": [{"site_under_the_outermost_atoms_Å": 0.0, "the_guest_lies": "in the site", "formation_energy_eV": {"rev-vdW-DF2": -1.65, "RPBE": -1.01, "BEEF-vdW": -1.4, "r²SCAN+rVV10": -1.56, "range": "0.64 eV, 46% of their mean size", "signs": "agree"}, "energy_over_that_at_5.0_Å_eV": {"rev-vdW-DF2": -1.61, "RPBE": -1.74, "BEEF-vdW": -1.79, "r²SCAN+rVV10": -1.77, "range": "0.18 eV, 10% of their mean size", "signs": "agree"}, "in_rev-vdW-DF2": {"move_off_the_site_Å": 0.17, "height_over_the_clean_face's_outermost_atoms_Å": -0.07, "nearest_neighbours_Å": {"Ti": [2.44, 2.47, 2.58, 2.59, 2.83], "Si": [2.63]}, "bader_charge_e": -1.24, "largest_move_of_a_film_atom_Å": 0.13, "it_and_its_neighbours_Å": "S 0.00 0.00 -0.07; Ti -2.25 -0.89 -0.45; Ti 0.62 -2.25 -0.86; Ti 0.08 0.30 -2.62; Ti 2.56 0.22 -0.43; Si 0.98 2.33 -0.76; Ti -1.61 2.18 -0.85"}}, {"site_under_the_outermost_atoms_Å": 0.7, "the_guest_lies": "in the site", "formation_energy_eV": {"rev-vdW-DF2": -0.7, "RPBE": 0.01, "BEEF-vdW": -0.36, "r²SCAN+rVV10": -0.47, "range": "0.71 eV, 184% of their mean size", "signs": "too near zero to tell"}, "energy_over_that_at_5.0_Å_eV": {"rev-vdW-DF2": -0.67, "RPBE": -0.72, "BEEF-vdW": -0.75, "r²SCAN+rVV10": -0.69, "range": "0.08 eV, 11% of their mean size", "signs": "agree"}, "in_rev-vdW-DF2": {"move_off_the_site_Å": 0.39, "height_over_the_clean_face's_outermost_atoms_Å": -0.4, "nearest_neighbours_Å": {"Ti": [2.32, 2.44, 2.54, 2.65, 2.82], "Si": [2.68]}, "bader_charge_e": -1.22, "largest_move_of_a_film_atom_Å": 0.23, "it_and_its_neighbours_Å": "S 0.00 0.00 -0.40; Ti 1.45 -1.81 -0.37; Ti 2.01 1.30 -0.85; Ti -1.67 -1.87 -0.80; Ti -0.82 2.52 -0.47; Si -2.58 0.61 -0.02; Ti 0.62 -0.72 -3.06"}}, {"site_under_the_outermost_atoms_Å": 3.4, "the_guest_lies": "in the site", "formation_energy_eV": {"rev-vdW-DF2": -0.13, "RPBE": 0.65, "BEEF-vdW": 0.3, "r²SCAN+rVV10": 0.13, "range": "0.78 eV, 258% of their mean size", "signs": "differ"}, "energy_over_that_at_5.0_Å_eV": {"rev-vdW-DF2": -0.1, "RPBE": -0.08, "BEEF-vdW": -0.09, "r²SCAN+rVV10": -0.09, "range": "0.02 eV, of values near zero", "signs": "agree"}, "in_rev-vdW-DF2": {"move_off_the_site_Å": 0.18, "height_over_the_clean_face's_outermost_atoms_Å": -3.28, "nearest_neighbours_Å": {"Ti": [2.39, 2.42, 2.46, 2.47, 2.53, 2.78, 2.91], "Si": [2.59, 2.61]}, "bader_charge_e": -1.42, "largest_move_of_a_film_atom_Å": 0.11, "it_and_its_neighbours_Å": "S 0.00 0.00 -3.28; Ti -0.07 -0.29 -0.91; Ti -0.59 2.26 -2.66; Ti 2.30 0.87 -3.15; Ti -0.14 0.96 -5.56; Ti -2.51 -0.22 -3.15; Si -0.95 -2.30 -2.57; Si 1.59 -1.10 -5.04; Ti 1.65 -2.16 -2.70; Ti -0.77 -2.11 -5.12"}}, {"site_under_the_outermost_atoms_Å": 5.0, "the_guest_lies": "in the site", "formation_energy_eV": {"rev-vdW-DF2": -0.03, "RPBE": 0.73, "BEEF-vdW": 0.39, "r²SCAN+rVV10": 0.22, "range": "0.76 eV, 222% of their mean size", "signs": "too near zero to tell"}, "in_rev-vdW-DF2": {"move_off_the_site_Å": 0.15, "height_over_the_clean_face's_outermost_atoms_Å": -5.02, "nearest_neighbours_Å": {"Ti": [2.43, 2.47, 2.48, 2.51, 2.51, 2.75, 2.85], "Si": [2.59, 2.6]}, "bader_charge_e": -1.39, "largest_move_of_a_film_atom_Å": 0.12, "it_and_its_neighbours_Å": "S 0.00 0.00 -5.02; Ti -1.52 1.79 -5.63; Ti -2.10 -1.31 -5.14; Ti 0.26 -0.11 -7.49; Ti -0.75 0.69 -2.73; Ti 1.62 1.91 -5.13; Si 2.41 -0.62 -5.75; Si -0.07 -1.93 -3.28; Ti 0.74 -2.59 -5.61; Ti 2.10 -0.56 -3.19"}}], "run_times": ["rev-vdW-DF2 single points on a crystal at several volumes in VASP, 2 runs (2 to 8 atoms): 395 to 549 s each on 16 vCPUs (AMD EPYC, Intel Xeon).", "RPBE single points on a crystal at several volumes in VASP, 2 runs (2 to 8 atoms): 23 to 211 s each on 16 vCPUs (AMD EPYC, Intel Xeon).", "BEEF-vdW single points on a crystal at several volumes in VASP, 2 runs (2 to 8 atoms): 395 to 566 s each on 16 vCPUs (AMD EPYC, Intel Xeon).", "r²SCAN+rVV10 single points on a crystal at several volumes in VASP, 2 runs (2 to 8 atoms): 367 to 863 s each on 16 vCPUs (AMD EPYC).", "a search with the learned potential PET-MAD, 5 runs (80 atoms): 51 to 83 s each on 16 vCPUs (AMD EPYC, Intel Xeon).", "rev-vdW-DF2 relaxation of a slab in VASP, with the learned potential PET-MAD choosing the steps, 7 runs (80 atoms): 752 to 1,351 s each on 16 vCPUs (AMD EPYC, Intel Xeon).", "rev-vdW-DF2 single point on a slab in VASP, with Bader's charges by critic2, 6 runs (80 atoms): 1,221 to 4,116 s each on 16 vCPUs (AMD EPYC, Intel Xeon).", "RPBE, BEEF-vdW and r²SCAN+rVV10 single points on a slab in VASP, 5 runs (80 atoms): 4,912 to 6,568 s each on 16 vCPUs (AMD EPYC, Intel Xeon).", "rev-vdW-DF2 test for spin in VASP, 5 runs (80 atoms): 1,394 to 2,931 s each on 16 vCPUs (AMD EPYC, Intel Xeon).", "rev-vdW-DF2 relaxation of a molecule, and its single points in four functionals, in VASP, 2 runs (2 to 3 atoms): 132 to 206 s each on 16 vCPUs (AMD EPYC)."]}